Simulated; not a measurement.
{"formula": "Cr2AlC", "space_group": "P6_3/mmc", "property": "the elastic constants, and the bulk, shear and Young's moduli, in a hybrid", "method": {"name": "small strains in a hybrid, starting from the crystal as relaxed in HSEsol", "program": "dft", "run_in": "HSEsol", "in_general": "The crystal is strained slightly along each independent direction, in the hybrid that relaxed it and its own magnetic order. Each cell's atoms are relaxed on a coarse k-mesh, and r²SCAN's change of stress on a fine one corrects for that, except in a magnetic or correlated insulator, or where a strain nearly closes r²SCAN's gap. The moduli are Hill's means at 0 K. The DFT code relaxes the crystal and each strained cell's atoms, and gives the stresses. Our own scripts combine them and fit the constants.", "caveats": ["Those differ slightly, which adds to the error of any difference between the runs, and can by itself fail a check."]}, "caution": "Some of these results are doubtful; see the notes after them.", "values": {"bulk_modulus_in_GPa": 120, "shear_modulus_in_GPa": 125, "Young's_modulus_in_GPa": 279}, "structure": {"cell": {"a": 2.841, "c": 12.776}, "sites": [["Cr", "4f", "1/3", "2/3", 0.5865], ["Al", "2c", "1/3", "2/3", 0.25], ["C", "2a", 0, 0, 0]], "relaxed_in": "HSEsol", "starting_structure": "a calculated one from the Materials Project"}, "notes_on_the_results": {"notes": ["The DFT code strained the relaxed crystal in HSEsol. Its largest moment is 1.82 μB. Its stresses are corrected for a coarse k-mesh by runs of r²SCAN. r²SCAN has next to no gap there, so that correction is rough. HSE06 is poor for d metals. In a magnetic alloy or element, HSEsol has several states of the d orbitals, and one of lower symmetry may lie below this one. In our tests in HSE06 one did in four of eight such metals, by 0.04 to 0.21 eV per atom.", "Elastic constants in GPa (atoms relaxed under strains of about 2%, x along a and y in the plane of a and b, averaged over magnetic domains): C₁₁ = 293, C₁₂ = 40.6, C₁₃ = 39.3, C₃₃ = 261, C₄₄ = 128.", "A polycrystal, by Hill's mean: bulk modulus 120 GPa, shear modulus 125 GPa, Young's modulus 279 GPa, Poisson's ratio 0.11.", "With 64 k-points on the coarse mesh in place of 32, the bulk and shear moduli are 112 and 124 GPa, and single strains' stiffnesses move by up to 10%.", "Held at the hybrid's lattice and not its own, and with its atoms relaxed, r²SCAN gives a bulk modulus of 173 GPa and a shear modulus of 137 GPa."], "on_the_method": {"caveats": ["The DFT code strained the relaxed crystal in HSEsol. Its largest moment is 1.82 μB. Its stresses are corrected for a coarse k-mesh by runs of r²SCAN.", "With 64 k-points on the coarse mesh in place of 32, the bulk and shear moduli are 112 and 124 GPa, and single strains' stiffnesses move by up to 10%.", "r²SCAN has next to no gap there, so that correction is rough. HSE06 is poor for d metals. In a magnetic alloy or element, HSEsol has several states of the d orbitals, and one of lower symmetry may lie below this one. In our tests in HSE06 one did in four of eight such metals, by 0.04 to 0.21 eV per atom."]}}, "run_times": {"this_calculation": ["r²SCAN relaxation in a fixed cell for the elastic constants, 7 runs (16 atoms, 1,200 k-points, spin-polarised): from 4.7 min to 9.1 min (both of those: 5 steps) on 16 vCPUs, summing to 49 min.", "HSEsol relaxation in a fixed cell for the elastic constants, 7 runs (16 atoms, 32 k-points, spin-polarised): from 6.4 min (5 steps) to 16 min (7 steps) on 16 vCPUs, summing to 64 min.", "r²SCAN single point for the elastic constants, 13 runs (16 atoms, spin-polarised): from 23 s (32 k-points) to 48 s (64 k-points) on 4 vCPUs (Intel Xeon), summing to 7.5 min.", "r²SCAN single point for the elastic constants, 7 runs (16 atoms, 1,200 k-points, spin-polarised): 42 s to 3.1 min each on 16 vCPUs, summing to 11 min.", "HSEsol single point for the elastic constants, 6 runs (16 atoms, 64 k-points, spin-polarised): 4.1 to 9.7 min each on 16 vCPUs, summing to 36 min.", "Together these used 43 vCPU-hours."]}}